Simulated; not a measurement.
{"formula": "V2AlC", "space_group": "P6_3/mmc", "property": "barrier to an atom's migration", "of": {"atom": "Al", "mechanism": "vacancy", "path": "the easiest"}, "method": {"name": "r²SCAN in a supercell, on paths from nudged elastic bands in the learned potential PET-MAD", "program": "The DFT code, with UPET 0.3.1 and ASE 3.30 for the paths", "known_error": "For vacancies in eight pure metals in our tests, plain r²SCAN missed measured barriers by 0.12 eV on average."}, "notes": ["The barrier is the least energy, above the lowest form of one isolated vacancy, at which the hops that were found join into an endless path. The energy to make the vacancy, its binding to other defects, and zero-point motion are left out.", "The supercell has 72 atoms and repeats every 8.7 Å, with the crystal's lattice held. The vacancy is neutral, since the crystal is a metal.", "The potential's own values and the size corrections come from structures that the learned potential PET-MAD relaxed and DFT didn't. The potential was trained on r²SCAN.", "Only hops between Al's own sites were tried, though in an alloy a path through another element's may be lower.", "Each energy has its own size correction, for the strain between the defect and its periodic copies, which the potential finds in a cell of 288 atoms.", "The search follows a limited number of forms and hops, and can miss a lower path.", "Fixed settings of the search for hops, unless a run says otherwise: BFGS relaxes the defect's forms to 0.015 eV/Å or for 150 steps, whichever comes first. A band starts with 5 to 9 images between its ends, and has springs of 1 eV/Å² and the improved tangent. FIRE moves it to 0.3 eV/Å or for 25 steps, and then, with its top image climbing and looser limits for the others, to 0.04 eV/Å or for 80 steps. A band that passes a resting place is split there. A top image that hasn't settled is then moved on its own, by BFGS. A hop is given up if its ends relax to other places, if over 0.12 eV/Å is left on its top image, or if an atom jumps over 2.2 Å between images. In a larger cell BFGS relaxes each form and saddle to 0.01 eV/Å or for 110 steps, with a saddle kept from moving along its band. Any band still running 120 minutes into the search is stopped, and so is any relaxation at 180 minutes.", "Fixed settings of DFT's correction of a hop: it takes up to 10 quasi-Newton steps, which start from the potential's force constants and move no atom over 0.2 Å. They end once the next is predicted to change the energy by under 0.02 eV, or 0.06 after the last that is allowed, and that change is added. A saddle whose first forces reach 0.15 eV/Å (rms) is also tested by a step off it, if any step is left."], "structure": {"cell": {"a": 2.885, "c": 13.117}, "sites": [["V", "4f", "1/3", "2/3", 0.5856], ["Al", "2c", "1/3", "2/3", 0.25], ["C", "2a", 0, 0, 0]], "relaxed_in": "r²SCAN", "starting_structure": "a calculated one from the Materials Project"}, "values": {"barrier_eV": 0.8, "path_crosses_the_crystal": "in the ab plane", "hops_calculated_in_DFT": [{"between": "two Al sites", "length_Å": 2.89, "direction": "along a", "saddle_above_the_lowest_form_eV": 0.8}], "neighbours_of_the_moving_atom": {"at_the_limiting_saddle": "6 V at 2.52 to 2.90 Å, 2 C at 3.35 Å and 2 Al at 2.49 to 2.71 Å", "nearest_other_atom_there": "Al at 3.60 Å", "nearest_V_there_had_they_not_moved": "2.42 to 2.94 Å", "nearest_V_when_it_is_on_its_lattice_site": "6 at 2.72 Å"}, "size_correction_in_the_barrier_eV": -0.01, "by_the_learned_potential_alone": {"barrier_eV": 1.02, "energies_along_the_limiting_hop_without_size_correction_eV": [0.0, 0.29, 0.77, 1.03, 0.77, 0.29, 0.0], "limiting_hop_bows_by_Å": 0.3}}, "ground_state": {"method": "r²SCAN", "program": "dft", "energy_above_hull_meV_per_atom": 0, "magnetic_order": "none"}, "notes_on_the_results": {"notes": ["On the potential's vacancy and saddle, r²SCAN found forces of 0.14 eV/Å (rms). Relaxing them in r²SCAN moved atoms by up to 0.04 Å. That took 1 step for the vacancy and 1 step for the saddle.", "No barrier is given for all three directions, since Al's sites don't join up in all three directions by hops of up to 6.2 Å, the longest that the search follows.", "In the supercell the potential has 1.03 eV for the saddle that limits its own easiest path, and on the same structures, with no atom moved, a second potential, PET-OMat, has 0.95 eV."]}, "run_times": {"this_property": ["The learned potential PET-MAD, relaxations and nudged elastic bands for a vacancy's hops (71 atoms, at least 1 path, minima and saddles relaxed again with 287 atoms): 39 s on 16 vCPUs (Intel Xeon).", "The learned potential PET-MAD, finite-difference Hessian to precondition DFT's steps, 2 runs (71 atoms): 47 to 55 s each on 4 vCPUs (Intel Xeon).", "r²SCAN single point, 4 runs (71 atoms, 100 k-points): 56 s to 2.5 min each on 16 vCPUs, summing to 7.4 min.", "Together these used 2.3 vCPU-hours."]}}